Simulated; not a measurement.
{"material": "Si₀.₅₃₁₂₅Ge₀.₄₆₈₇₅/Ge₀.₉₀₆₂₅Sn₀.₀₉₃₇₅ on Ge(001)", "family": "junctions of silicon, germanium and tin", "design": {"substrate": "Ge", "face": "001", "first": "Si0.53125Ge0.46875", "second": "Ge0.90625Sn0.09375"}, "junction": "Si₀.₅₃₁₂₅Ge₀.₄₆₈₇₅/Ge₀.₉₀₆₂₅Sn₀.₀₉₃₇₅ on Ge(001)", "substrate": "Ge", "face": "001", "method": "VASP. Each layer is strained to the substrate's lattice and relaxed in r²SCAN+rVV10. Its band edges are HSE06's, plus the shift that spin–orbit coupling gives the valence edge in r²SCAN. A superlattice of the two, relaxed in r²SCAN, lines them up. An alloy's conduction edge is the centre of its lowest unfolded valley. Its valence edge comes from the centre of its cell's three top levels, split again by the standard three-band formula, with its parents' calculated splitting under this strain and the cell's own strength of spin–orbit coupling.", "check_against_measurements": {"summary": "Against 19 measured junctions on (001), the barrier for holes missed by 0.10 eV on average, which passed narrowly. Most were measured by only one laboratory each, 17 have pure silicon as one side, and only three differ in tin, by up to 10%. The four barriers for electrons all join silicon to alloys with at most 35% germanium, so those in germanium-rich or tin alloys are unchecked, as are junctions of germanium with its tin alloys, the (110) face and the gaps.", "properties": {"barrier for holes": {"bar": "met", "least_change_taken_as_resolved": "0.2 eV"}, "barrier for electrons": {"bar": "missed, with only four measured junctions against the six needed, though those were 0.05 eV off on average", "least_change_taken_as_resolved": "0.2 eV"}}}, "limits": "The atoms are at rest and the interfaces abrupt. Each layer is taken as coherent and uniform, whether or not it could be grown so. This method's gaps are mostly too small, by up to about 0.3 eV in cubic III–V compounds, 0.5 in cubic II–VI ones and 0.9 in ZnO, so it can close a narrow gap that is really open. Against the centre of the top levels in cells of 256 atoms, in r²SCAN without spin–orbit coupling, an alloy's valence edge was mostly within 0.04 eV, but up to 0.12 too low in alloys of very unlike anions, whose highest, partly localised level lay up to 0.18 above it. The small cell also mixes the valleys, so the conduction edge can lie 0.3 eV above the cell's lowest level, and is then uncertain by about 0.1.", "definition": "A barrier is the step in energy that a carrier meets in passing from the first layer into the second, as the mean of the superlattice's two interfaces. For electrons it is the second layer's conduction edge less the first's, and for holes the first layer's valence edge less the second's.", "barriers_eV": {"HSE06": {"electrons": 0.317, "holes": -0.407}, "HSE06 with spin–orbit coupling": {"electrons": 0.317, "holes": -0.504}}, "alignment_as_calculated": "of type II, with electrons in the first layer and holes in the second, whose edges lie 0.14 eV apart (within the method's error of touching)", "first_layer": {"material": "Si0.53125Ge0.46875", "cell": "one special quasirandom structure of 32 atoms", "unstrained_a_by_Vegards_law_A": 5.534, "mean_strain_in_plane_percent": 2.1, "strain_along_growth_axis_percent": -1.84, "mean_tensile_stress_in_plane_GPa": 3.5, "mean_bond_lengths_A": {"Ge–Ge": 2.459, "Si–Ge": 2.418, "Si–Si": 2.379}, "band_gap_eV": {"HSE06": 0.663, "HSE06 with spin–orbit coupling": 0.646}, "HSE06_valleys_above_conduction_edge_eV": {"Δ": [0.39, 0.39, 0.0], "X": [0.5, 0.5, 0.16], "L": [0.54, 0.56, 0.55, 0.54], "Γ": [1.48]}, "splitting_of_top_two_valence_bands_from_its_parents_under_this_strain_eV": 0.233, "small_cells_own_highest_level_above_the_valence_edge_eV": -0.004, "structure_before_relaxing": {"cell_A": [[7.99, 0.0, 0.0], [0.0, 7.99, 0.0], [0.0, 0.0, 10.854]], "symbols": ["Ge", "Si", "Si", "Ge", "Ge", "Si", "Ge", "Si", "Ge", "Si", "Si", "Si", "Si", "Si", "Ge", "Ge", "Si", "Ge", "Si", "Si", "Si", "Ge", "Ge", "Ge", "Si", "Ge", "Si", "Ge", "Si", "Ge", "Ge", "Si"], "positions_A": [[0.0, 0.0, 0.678], [1.998, 0.0, 2.035], [1.998, 1.998, 3.392], [0.0, 1.998, 4.749], [0.0, 0.0, 6.106], [1.998, 0.0, 7.462], [1.998, 1.998, 8.819], [0.0, 1.998, 10.176], [0.0, 3.995, 0.678], [1.998, 3.995, 2.035], [1.998, 5.993, 3.392], [0.0, 5.993, 4.749], [0.0, 3.995, 6.106], [1.998, 3.995, 7.462], [1.998, 5.993, 8.819], [0.0, 5.993, 10.176], [3.995, 0.0, 0.678], [5.993, 0.0, 2.035], [5.993, 1.998, 3.392], [3.995, 1.998, 4.749], [3.995, 0.0, 6.106], [5.993, 0.0, 7.462], [5.993, 1.998, 8.819], [3.995, 1.998, 10.176], [3.995, 3.995, 0.678], [5.993, 3.995, 2.035], [5.993, 5.993, 3.392], [3.995, 5.993, 4.749], [3.995, 3.995, 6.106], [5.993, 3.995, 7.462], [5.993, 5.993, 8.819], [3.995, 5.993, 10.176]]}, "structure_after_relaxing": {"cell_A": [[7.99, 0.0, 0.0], [0.0, 7.99, 0.0], [0.0, 0.0, 10.865]], "symbols": ["Ge", "Si", "Si", "Ge", "Ge", "Si", "Ge", "Si", "Ge", "Si", "Si", "Si", "Si", "Si", "Ge", "Ge", "Si", "Ge", "Si", "Si", "Si", "Ge", "Ge", "Ge", "Si", "Ge", "Si", "Ge", "Si", "Ge", "Ge", "Si"], "positions_A": [[0.031, 0.031, 0.701], [2.024, -0.001, 2.068], [2.04, 2.001, 3.373], [0.016, 2.024, 4.719], [0.031, -0.03, 6.088], [2.027, 0.001, 7.443], [1.978, 2.002, 8.792], [0.016, 1.998, 10.184], [0.031, 3.964, 0.7], [2.028, 3.995, 2.062], [1.982, 5.988, 3.374], [0.015, 5.966, 4.72], [0.031, 4.024, 6.087], [2.002, 3.996, 7.421], [2.041, 5.989, 8.792], [0.017, 5.993, 10.184], [3.965, -0.029, 0.703], [5.965, -0.001, 2.071], [5.953, 2.001, 3.427], [3.98, 1.998, 4.754], [3.965, 0.029, 6.091], [5.962, 0.001, 7.445], [6.01, 2.003, 8.852], [3.976, 2.001, 10.236], [3.964, 4.025, 0.702], [5.961, 3.995, 2.064], [6.01, 5.988, 3.428], [3.98, 5.992, 4.755], [3.965, 3.967, 6.09], [5.989, 3.995, 7.421], [5.95, 5.988, 8.852], [3.977, 5.989, 10.233]]}}, "second_layer": {"material": "Ge0.90625Sn0.09375", "cell": "one special quasirandom structure of 32 atoms", "unstrained_a_by_Vegards_law_A": 5.733, "mean_strain_in_plane_percent": -1.45, "strain_along_growth_axis_percent": 1.27, "mean_tensile_stress_in_plane_GPa": -2.1, "mean_bond_lengths_A": {"Ge–Ge": 2.448, "Ge–Sn": 2.568, "Sn–Sn": 2.7}, "band_gap_eV": {"HSE06": 0.573, "HSE06 with spin–orbit coupling": 0.459}, "HSE06_valleys_above_conduction_edge_eV": {"L": [0.03, 0.0, 0.01, 0.01], "Γ": [0.01], "Δ": [0.21, 0.21, 0.43], "X": [0.38, 0.34, 0.55]}, "splitting_of_top_two_valence_bands_from_its_parents_under_this_strain_eV": 0.112, "small_cells_own_highest_level_above_the_valence_edge_eV": 0.022, "structure_before_relaxing": {"cell_A": [[7.99, 0.0, 0.0], [0.0, 7.99, 0.0], [0.0, 0.0, 11.624]], "symbols": ["Ge", "Ge", "Ge", "Ge", "Ge", "Ge", "Ge", "Ge", "Ge", "Ge", "Ge", "Ge", "Ge", "Ge", "Ge", "Ge", "Ge", "Ge", "Ge", "Ge", "Ge", "Ge", "Sn", "Ge", "Ge", "Ge", "Ge", "Ge", "Ge", "Sn", "Ge", "Sn"], "positions_A": [[0.0, 0.0, 0.727], [1.998, 0.0, 2.18], [1.998, 1.998, 3.633], [0.0, 1.998, 5.086], [0.0, 0.0, 6.539], [1.998, 0.0, 7.992], [1.998, 1.998, 9.445], [0.0, 1.998, 10.898], [0.0, 3.995, 0.727], [1.998, 3.995, 2.18], [1.998, 5.993, 3.633], [0.0, 5.993, 5.086], [0.0, 3.995, 6.539], [1.998, 3.995, 7.992], [1.998, 5.993, 9.445], [0.0, 5.993, 10.898], [3.995, 0.0, 0.727], [5.993, 0.0, 2.18], [5.993, 1.998, 3.633], [3.995, 1.998, 5.086], [3.995, 0.0, 6.539], [5.993, 0.0, 7.992], [5.993, 1.998, 9.445], [3.995, 1.998, 10.898], [3.995, 3.995, 0.727], [5.993, 3.995, 2.18], [5.993, 5.993, 3.633], [3.995, 5.993, 5.086], [3.995, 3.995, 6.539], [5.993, 3.995, 7.992], [5.993, 5.993, 9.445], [3.995, 5.993, 10.898]]}, "structure_after_relaxing": {"cell_A": [[7.99, 0.0, 0.0], [0.0, 7.99, 0.0], [0.0, 0.0, 11.611]], "symbols": ["Ge", "Ge", "Ge", "Ge", "Ge", "Ge", "Ge", "Ge", "Ge", "Ge", "Ge", "Ge", "Ge", "Ge", "Ge", "Ge", "Ge", "Ge", "Ge", "Ge", "Ge", "Ge", "Sn", "Ge", "Ge", "Ge", "Ge", "Ge", "Ge", "Sn", "Ge", "Sn"], "positions_A": [[0.034, -0.014, 0.767], [1.982, -0.003, 2.222], [1.981, 1.98, 3.624], [0.018, 1.978, 5.052], [0.019, 0.001, 6.487], [1.981, 0.016, 7.964], [1.992, 1.996, 9.448], [0.098, 1.989, 10.991], [0.018, 4.016, 0.749], [1.982, 3.998, 2.224], [1.996, 6.009, 3.609], [0.031, 6.006, 5.037], [0.1, 3.988, 6.407], [1.977, 3.974, 7.952], [1.918, 5.988, 9.347], [0.026, 6.012, 10.893], [3.966, 0.062, 0.85], [6.01, 0.014, 2.203], [6.01, 1.996, 3.65], [3.977, 1.978, 5.053], [3.978, -0.017, 6.511], [6.011, -0.051, 7.885], [5.983, 1.92, 9.528], [3.885, 1.984, 11.004], [3.98, 3.933, 0.831], [6.01, 3.98, 2.203], [5.993, 5.992, 3.631], [3.962, 6.007, 5.036], [3.887, 4.004, 6.428], [6.003, 4.058, 7.879], [6.089, 6.085, 9.421], [3.986, 6.006, 10.897]]}}, "superlattice_before_relaxing": {"cell_A": [[7.99, 0.0, 0.0], [0.0, 7.99, 0.0], [0.0, 0.0, 33.714]], "symbols": ["Ge", "Si", "Si", "Ge", "Ge", "Si", "Ge", "Si", "Ge", "Si", "Si", "Si", "Si", "Si", "Ge", "Ge", "Si", "Ge", "Si", "Si", "Si", "Ge", "Ge", "Ge", "Si", "Ge", "Si", "Ge", "Si", "Ge", "Ge", "Si", "Ge", "Si", "Si", "Ge", "Ge", "Si", "Si", "Si", "Si", "Ge", "Si", "Si", "Si", "Ge", "Si", "Ge", "Ge", "Ge", "Ge", "Ge", "Ge", "Ge", "Ge", "Ge", "Ge", "Ge", "Ge", "Ge", "Ge", "Ge", "Ge", "Ge", "Ge", "Ge", "Ge", "Ge", "Ge", "Ge", "Sn", "Ge", "Ge", "Ge", "Ge", "Ge", "Ge", "Sn", "Ge", "Sn", "Ge", "Ge", "Ge", "Ge", "Ge", "Ge", "Ge", "Ge", "Ge", "Ge", "Ge", "Ge", "Ge", "Ge", "Ge", "Ge"], "positions_A": [[0.031, 0.031, 0.701], [2.024, 7.989, 2.068], [2.04, 2.001, 3.373], [0.016, 2.024, 4.719], [0.031, 7.96, 6.088], [2.027, 0.001, 7.443], [1.978, 2.002, 8.792], [0.016, 1.998, 10.184], [0.031, 3.964, 0.7], [2.028, 3.995, 2.062], [1.982, 5.988, 3.374], [0.015, 5.966, 4.72], [0.031, 4.024, 6.087], [2.002, 3.996, 7.421], [2.041, 5.989, 8.792], [0.017, 5.993, 10.184], [3.965, 7.961, 0.703], [5.965, 7.989, 2.071], [5.953, 2.001, 3.427], [3.98, 1.998, 4.754], [3.965, 0.029, 6.091], [5.962, 0.001, 7.445], [6.01, 2.003, 8.852], [3.976, 2.001, 10.236], [3.964, 4.025, 0.702], [5.961, 3.995, 2.064], [6.01, 5.988, 3.428], [3.98, 5.992, 4.755], [3.965, 3.967, 6.09], [5.989, 3.995, 7.421], [5.95, 5.988, 8.852], [3.977, 5.989, 10.233], [0.031, 0.031, 11.566], [2.024, 7.989, 12.932], [2.04, 2.001, 14.238], [0.016, 2.024, 15.583], [0.031, 3.964, 11.565], [2.028, 3.995, 12.926], [1.982, 5.988, 14.238], [0.015, 5.966, 15.584], [3.965, 7.961, 11.567], [5.965, 7.989, 12.936], [5.953, 2.001, 14.292], [3.98, 1.998, 15.619], [3.964, 4.025, 11.566], [5.961, 3.995, 12.929], [6.01, 5.988, 14.292], [3.98, 5.992, 15.619], [0.034, 7.976, 17.064], [1.982, 7.987, 18.518], [1.981, 1.98, 19.921], [0.018, 1.978, 21.349], [0.019, 0.001, 22.784], [1.981, 0.016, 24.261], [1.992, 1.996, 25.745], [0.098, 1.989, 27.287], [0.018, 4.016, 17.045], [1.982, 3.998, 18.521], [1.996, 6.009, 19.905], [0.031, 6.006, 21.334], [0.1, 3.988, 22.703], [1.977, 3.974, 24.249], [1.918, 5.988, 25.643], [0.026, 6.012, 27.189], [3.966, 0.062, 17.147], [6.01, 0.014, 18.5], [6.01, 1.996, 19.947], [3.977, 1.978, 21.349], [3.978, 7.974, 22.807], [6.011, 7.939, 24.182], [5.983, 1.92, 25.825], [3.885, 1.984, 27.301], [3.98, 3.933, 17.128], [6.01, 3.98, 18.5], [5.993, 5.992, 19.928], [3.962, 6.007, 21.333], [3.887, 4.004, 22.725], [6.003, 4.058, 24.176], [6.089, 6.085, 25.718], [3.986, 6.006, 27.193], [0.034, 7.976, 28.675], [1.982, 7.987, 30.13], [1.981, 1.98, 31.532], [0.018, 1.978, 32.96], [0.018, 4.016, 28.657], [1.982, 3.998, 30.132], [1.996, 6.009, 31.517], [0.031, 6.006, 32.945], [3.966, 0.062, 28.758], [6.01, 0.014, 30.111], [6.01, 1.996, 31.558], [3.977, 1.978, 32.961], [3.98, 3.933, 28.739], [6.01, 3.98, 30.111], [5.993, 5.992, 31.539], [3.962, 6.007, 32.944]]}, "superlattice_after_relaxing": {"cell_A": [[7.99, 0.0, 0.0], [0.0, 7.99, 0.0], [0.0, 0.0, 33.714]], "symbols": ["Ge", "Si", "Si", "Ge", "Ge", "Si", "Ge", "Si", "Ge", "Si", "Si", "Si", "Si", "Si", "Ge", "Ge", "Si", "Ge", "Si", "Si", "Si", "Ge", "Ge", "Ge", "Si", "Ge", "Si", "Ge", "Si", "Ge", "Ge", "Si", "Ge", "Si", "Si", "Ge", "Ge", "Si", "Si", "Si", "Si", "Ge", "Si", "Si", "Si", "Ge", "Si", "Ge", "Ge", "Ge", "Ge", "Ge", "Ge", "Ge", "Ge", "Ge", "Ge", "Ge", "Ge", "Ge", "Ge", "Ge", "Ge", "Ge", "Ge", "Ge", "Ge", "Ge", "Ge", "Ge", "Sn", "Ge", "Ge", "Ge", "Ge", "Ge", "Ge", "Sn", "Ge", "Sn", "Ge", "Ge", "Ge", "Ge", "Ge", "Ge", "Ge", "Ge", "Ge", "Ge", "Ge", "Ge", "Ge", "Ge", "Ge", "Ge"], "positions_A": [[0.02, -0.0, 0.681], [2.029, 7.987, 2.032], [2.038, 2.001, 3.346], [0.019, 2.025, 4.708], [0.033, 7.958, 6.08], [2.027, 0.001, 7.444], [1.977, 2.002, 8.8], [0.02, 1.998, 10.202], [0.017, 3.995, 0.687], [2.035, 3.998, 2.025], [1.993, 5.988, 3.351], [0.018, 5.966, 4.699], [0.033, 4.026, 6.078], [2.002, 3.996, 7.421], [2.042, 5.989, 8.799], [0.019, 5.993, 10.201], [3.976, 7.987, 0.665], [5.961, 7.99, 2.059], [5.956, 2.001, 3.418], [3.977, 1.999, 4.739], [3.963, 0.032, 6.087], [5.962, 0.002, 7.448], [6.012, 2.004, 8.864], [3.974, 2.004, 10.254], [3.978, 3.999, 0.659], [5.954, 3.995, 2.054], [6.0, 5.988, 3.418], [3.978, 5.993, 4.753], [3.964, 3.964, 6.086], [5.99, 3.996, 7.423], [5.949, 5.988, 8.863], [3.974, 5.987, 10.252], [0.036, 0.031, 11.59], [2.026, 7.989, 12.971], [2.04, 1.997, 14.293], [0.001, 2.001, 15.628], [0.037, 3.964, 11.588], [2.024, 3.995, 12.973], [1.977, 5.992, 14.293], [0.003, 5.99, 15.642], [3.961, 7.96, 11.592], [5.965, 7.989, 12.958], [5.955, 2.0, 14.316], [3.998, 2.0, 15.656], [3.96, 4.026, 11.599], [5.966, 3.996, 12.954], [6.017, 5.989, 14.319], [3.996, 5.988, 15.648], [-0.009, 7.967, 17.028], [1.999, 7.995, 18.424], [2.0, 1.969, 19.87], [0.022, 1.974, 21.3], [0.022, 0.005, 22.759], [1.978, 0.017, 24.252], [1.988, 1.995, 25.743], [0.101, 1.985, 27.298], [0.002, 4.018, 17.045], [2.0, 3.989, 18.472], [2.002, 6.018, 19.846], [0.043, 6.01, 21.301], [0.104, 3.983, 22.672], [1.972, 3.971, 24.237], [1.915, 5.988, 25.638], [0.028, 6.015, 27.197], [4.006, 0.024, 17.035], [5.993, -0.005, 18.48], [5.993, 1.994, 19.911], [3.974, 1.975, 21.332], [3.975, 7.973, 22.796], [6.014, 7.941, 24.169], [5.983, 1.919, 25.827], [3.878, 1.979, 27.307], [3.997, 3.969, 17.053], [5.994, 3.995, 18.484], [5.988, 5.992, 19.923], [3.951, 6.01, 21.313], [3.883, 4.004, 22.709], [6.006, 4.056, 24.162], [6.092, 6.087, 25.714], [3.983, 6.009, 27.194], [0.044, 7.974, 28.702], [1.982, 7.982, 30.193], [1.983, 2.007, 31.576], [0.002, 2.002, 32.992], [0.02, 4.017, 28.668], [1.985, 4.006, 30.15], [2.001, 5.984, 31.588], [-0.009, 5.989, 32.975], [3.952, 0.058, 28.779], [6.006, 0.018, 30.12], [6.005, 1.998, 31.571], [3.991, 1.999, 33.003], [3.976, 3.934, 28.743], [6.006, 3.978, 30.118], [5.986, 5.993, 31.539], [4.0, 5.992, 33.005]]}, "run_times": ["r²SCAN+rVV10 relaxation of a strained layer in VASP, 2 runs (32 atoms): 1,410 to 2,381 s each on 16 vCPUs (AMD EPYC).", "r²SCAN and HSE06 levels of a strained layer in VASP, 2 runs (32 atoms): 2,364 to 4,188 s each on 16 vCPUs (AMD EPYC).", "r²SCAN levels of a strained layer, without and with spin–orbit coupling, in VASP, 2 runs (32 atoms): 621 to 790 s each on 16 vCPUs (AMD EPYC).", "r²SCAN relaxation of the superlattice in VASP (96 atoms): 1,065 s on 60 vCPUs (AMD EPYC)."]}